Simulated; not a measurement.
{"material": "amorphous Hf₉₃Si₇ oxide", "nominal_atomic_percent": {"Hf": 31.0, "O": 66.67, "Si": 2.33}, "how_its_cells_were_made": "The learned potential PET-MAD-S 1.6 cooled 6 melts of about 100 atoms (starting temperature 4300 to 4500 K) at 96 to 98 K/ps, with its pressure corrected to DFT's, to 45% of their starting temperature, and then to 300 K in a few ps. VASP, in r²SCAN+rVV10 without spin, then relaxed each glass's atoms and volume at 0 K. Springs kept the hot anions from pairing. So fast a quench leaves more disorder than a real glass has, and the composition may really crystallise or unmix.", "cell": "Number 6 of 6. One cell's values scatter about the glass's.", "atoms_in_the_cell": {"Hf": 31, "O": 66, "Si": 2}, "structure": {"method": "A learned potential's quench, last relaxed in r²SCAN+rVV10 by our DFT code.", "cubic_cell_side_angstrom": 10.653, "positions_angstrom": {"Hf": [[4.94, 0.89, 1.42], [4.39, 8.75, 3.98], [2.24, 1.3, 4.24], [1.28, 10.23, 7.05], [0.83, 3.27, 7.79], [8.0, 7.83, 4.96], [2.42, 9.6, 1.64], [6.36, 2.64, 3.87], [5.89, 5.82, 2.85], [8.62, 9.93, 7.88], [1.8, 6.44, 2.47], [8.24, 4.33, 6.88], [4.26, 6.95, 0.22], [1.09, 8.22, 9.6], [3.84, 8.14, 7.7], [8.9, 7.17, 1.37], [10.51, 0.85, 9.98], [3.34, 5.12, 8.35], [4.01, 2.48, 6.55], [0.23, 8.98, 3.89], [6.97, 6.92, 7.98], [3.61, 5.11, 5.07], [9.1, 1.5, 5.48], [8.09, 10.58, 2.17], [6.85, 1.86, 9.32], [0.88, 6.36, 6.23], [3.2, 1.07, 9.34], [5.71, 10.4, 6.44], [10.55, 4.83, 10.44], [10.54, 1.97, 2.56], [3.02, 3.62, 1.2]], "O": [[6.56, 10.47, 8.6], [10.13, 5.17, 6.83], [4.56, 4.41, 6.75], [7.63, 0.33, 6.32], [8.65, 1.57, 3.42], [7.74, 3.11, 5.24], [3.66, 5.54, 2.26], [3.73, 4.9, 10.37], [8.02, 5.4, 8.54], [2.71, 9.74, 8.53], [10.15, 7.53, 5.1], [10.56, 7.35, 2.45], [5.06, 6.38, 8.56], [9.7, 2.72, 6.94], [1.29, 4.93, 1.19], [5.35, 1.49, 5.27], [9.57, 0.87, 1.14], [1.79, 2.62, 2.64], [7.58, 8.36, 9.44], [2.18, 2.17, 0.1], [8.3, 8.24, 6.91], [10.35, 6.96, 10.37], [4.61, 2.72, 2.1], [9.71, 3.57, 1.64], [4.72, 6.81, 4.29], [3.85, 9.41, 5.89], [4.43, 8.44, 1.96], [7.5, 2.78, 0.3], [5.99, 6.34, 0.94], [6.29, 9.09, 4.66], [1.23, 5.0, 8.92], [8.7, 0.92, 9.18], [0.26, 1.85, 4.56], [0.92, 0.03, 2.69], [1.18, 1.21, 8.44], [4.97, 8.62, 9.84], [7.18, 4.13, 2.5], [1.73, 5.83, 4.38], [3.12, 6.61, 6.58], [5.74, 8.5, 7.24], [10.02, 10.62, 6.52], [10.4, 3.01, 9.61], [8.9, 9.51, 3.79], [6.57, 10.41, 0.5], [3.61, 0.1, 3.07], [1.97, 4.48, 6.57], [8.55, 5.31, 0.51], [2.32, 1.32, 6.29], [3.59, 10.54, 0.35], [1.06, 9.91, 0.15], [7.36, 6.09, 6.02], [3.23, 3.06, 4.73], [6.92, 3.03, 7.85], [3.03, 2.99, 8.35], [5.36, 4.35, 4.18], [7.68, 6.86, 3.12], [8.59, 9.0, 1.12], [2.25, 7.69, 0.8], [1.41, 10.01, 5.08], [10.41, 9.68, 8.82], [6.37, 0.81, 2.82], [4.57, 0.9, 7.71], [2.81, 7.1, 9.18], [2.2, 8.31, 3.36], [4.99, 1.81, 10.19], [1.09, 8.07, 7.4]], "Si": [[6.39, 9.39, 9.86], [8.15, 3.9, 1.23]]}}, "density": {"method": "The volume that VASP's r²SCAN+rVV10 gave after the learned potential's quench.", "known_error": "It was 4% from the measured density (root mean square) in 45 oxide glasses and dense films.", "g_per_cm3": 9.13}, "thermal_conductivity": {"method": "Calculated by the harmonic theory of Allen and Feldman, in r²SCAN+rVV10 without spin, by our plane-wave PAW DFT code. That relaxed the cell's atoms again at its volume, to 0.003 eV/Å, and found its force constants by perturbation theory, at 500 eV and Γ. They were interpolated to 4×4×4 wavevectors, with the long-ranged forces of the Born charges. A mode's diffusivity sums its couplings to the others by the heat flux, and we gave that sum's delta function a Gaussian's standard deviation of 1.2 meV, which is four spacings of the lower half of the modes. The modes have Bose–Einstein statistics, and the structure is frozen at every temperature. Anharmonicity, the long free paths of sound waves, any electrons' heat and a film's interfaces are left out.", "known_error": "It usually reads low, and it failed its check on films. For about 55 bulk oxide glasses at room temperature, it gave a median 0.8 of the measured value, and 0.65 to 1.1 for eight in ten. About a quarter of those were measured as diffusivities, which we multiplied by our own heat capacities. For 19 oxide and nitride films the median was 0.8 too, but that range was 0.5 to 1.6, and it predicted the changes between one laboratory's films no better than assuming none. In–Zn and In–Ga–Zn oxides read 0.45 to 0.75, and no oxide of Hf or Zr could be checked. Other temperatures are nearly unchecked, and the cold values can be much lower still, as Si₃N₄'s was at 100 K.", "at_300_k_w_per_m_k": 0.865, "along_x_y_and_z_at_300_k_w_per_m_k": [0.845, 0.85, 0.9], "by_temperature_w_per_m_k": {"100 K": 0.423, "150 K": 0.584, "200 K": 0.708, "250 K": 0.799, "300 K": 0.865, "400 K": 0.949, "500 K": 0.996, "600 K": 1.02}}, "dielectric_response": {"method": "Perturbation theory in r²SCAN+rVV10 by our DFT code, on a shifted 2×2×2 mesh, with the ions' part from the harmonic modes at Γ. One soft mode can dominate that part in a cell.", "known_error": "These weren't themselves checked against measurements. In 356 oxide cells both constants were a median 2% above those of a method in VASP, whose static constant erred by about 25% against measured oxides. That one was 1.6 to 1.8 times too high for five of nine films with much La or Zr, and only 0.4 to 0.6 of the four highest measured constants, those of Nb₂O₅, SrTa₂O₆, LaLuO₃ and a bismuth borate.", "electronic_dielectric_constant": 4.29, "static_dielectric_constant": 19.8, "mean_born_charges_e": {"Hf": 5.0, "O": -2.46, "Si": 3.67}}, "run_times": ["r²SCAN+rVV10 relaxation, perturbation theory with a field and Allen–Feldman sums in our DFT code (99 atoms): 946 s on 16 vCPUs (AMD EPYC)."]}